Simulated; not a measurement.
{"material": "amorphous Zr₄₅Ti₂₇Ta₂₁Lu₇ oxide", "nominal_atomic_percent": {"Lu": 2.28, "O": 67.43, "Ta": 6.84, "Ti": 8.79, "Zr": 14.66}, "how_its_cells_were_made": "The learned potential PET-MAD-S 1.6 cooled 6 melts of about 102 atoms (starting temperature 3600 to 4000 K) at 78 to 89 K/ps, with its pressure corrected to DFT's, to 45% of their starting temperature, and then to 300 K in a few ps. VASP, in r²SCAN+rVV10 without spin, then relaxed each glass's atoms and volume at 0 K. Springs kept the hot anions from pairing. So fast a quench leaves more disorder than a real glass has, and the composition may really crystallise or unmix.", "cells": 6, "density": {"method": "The volume that VASP's r²SCAN+rVV10 gave after the learned potential's quench.", "known_error": "It was 4% from the measured density (root mean square) in 45 oxide glasses and dense films.", "g_per_cm3": 6.05}, "thermal_conductivity": {"method": "Calculated by the harmonic theory of Allen and Feldman, in r²SCAN+rVV10 without spin, by our plane-wave PAW DFT code. That relaxed each cell's atoms again at its volume, to 0.003 eV/Å, and found its force constants by perturbation theory, at 500 eV and Γ. They were interpolated to 4×4×4 wavevectors, with the long-ranged forces of the Born charges. A mode's diffusivity sums its couplings to the others by the heat flux, and we gave that sum's delta function a Gaussian's standard deviation of 1.1 to 1.2 meV, which is four spacings of the lower half of the modes. The modes have Bose–Einstein statistics, and the structure is frozen at every temperature. Anharmonicity, the long free paths of sound waves, any electrons' heat and a film's interfaces are left out.", "known_error": "It usually reads low, and it failed its check on films. For about 55 bulk oxide glasses at room temperature, it gave a median 0.8 of the measured value, and 0.65 to 1.1 for eight in ten. About a quarter of those were measured as diffusivities, which we multiplied by our own heat capacities. For 19 oxide and nitride films the median was 0.8 too, but that range was 0.5 to 1.6, and it predicted the changes between one laboratory's films no better than assuming none. In–Zn and In–Ga–Zn oxides read 0.45 to 0.75, and no oxide of Hf or Zr could be checked. Other temperatures are nearly unchecked, and the cold values can be much lower still, as Si₃N₄'s was at 100 K.", "numerical_tests": "In tests on three to fourteen oxide cells each, other k-points, a higher cutoff or HSE06 moved the value at 300 K by under 2%. Twice the atoms moved Al₂O₃'s by 2%, and SiO₂'s by −1 ± 8%. VASP's force constants, with our own sum, agreed within 3% in two cells.", "cautions": ["Some of these results are doubtful; see the notes after them."], "at_300_k_w_per_m_k": 0.953, "its_standard_error_over_the_cells": 0.01, "by_cell_at_300_k_w_per_m_k": {"1": 0.926, "2": 0.965, "3": 0.93, "4": 0.94, "5": 1.01, "6": 0.95}, "thermal_diffusivity_at_300_k_mm2_per_s": 0.379, "by_temperature_w_per_m_k": {"100 K": 0.443, "150 K": 0.635, "200 K": 0.778, "250 K": 0.88, "300 K": 0.953, "400 K": 1.05, "500 K": 1.1, "600 K": 1.13}, "notes_on_the_results": {"cautions": ["In cells 3, 4 and 6, some interpolated modes away from Γ are imaginary, and are left out."]}}, "minimum_thermal_conductivity": {"method": "Cahill and Pohl's formula, for comparison, with the speeds of sound from Voigt's averages of VASP's r²SCAN+rVV10 elastic constants. For those a learned potential proposed how the ions follow a strain.", "known_error": "For about 75 oxides and nitrides, the value at 300 K was a median 1.0 times the measured one, and 0.7 to 1.6 for eight in ten. Such cells' Young's moduli average about a fifth under the measured ones, so the speeds are probably a tenth low.", "longitudinal_and_transverse_speeds_km_per_s": [5.46, 2.89], "at_300_k_w_per_m_k": 1.0, "at_high_temperature_w_per_m_k": 1.2}, "thermodynamics": {"method": "Our harmonic sums over the same r²SCAN+rVV10 modes of our DFT code, at constant volume.", "known_error": "They weren't checked against measurements. They leave out anharmonicity, expansion, the glass transition and the configurational entropy.", "heat_capacity_j_per_g_k": {"100 K": 0.162, "150 K": 0.253, "200 K": 0.324, "250 K": 0.377, "300 K": 0.416, "400 K": 0.466, "500 K": 0.494, "600 K": 0.512}, "vibrational_entropy_at_300_k_j_per_k_and_mole_of_atoms": 18.8, "zero_point_energy_mev_per_atom": 70.5}, "vibrations": {"method": "Our sums over the same harmonic r²SCAN+rVV10 modes and Allen–Feldman diffusivities of our DFT code, with the cells pooled. A participation ratio is 1 where all atoms share a mode's energy equally.", "known_error": "They weren't checked against measurements. In four cells of various glasses, VASP's wavenumbers agreed within about 5 cm⁻¹ (root mean square). So small a cell describes the lowest band poorly, and overstates a localised mode's participation ratio.", "columns": ["per cent of the modes", "their mean diffusivity in mm²/s", "per cent of the conductivity at 300 K", "their mean participation ratio at Γ", "per cent of the infrared intensity at Γ, by the Born charges of every cell"], "by_wavenumber_per_cm": {"0 to 50": [1.2, 1.141, 5.0, 0.12, 0.1], "50 to 100": [6.0, 0.538, 11.2, 0.22, 0.7], "100 to 150": [8.5, 0.436, 12.8, 0.3, 1.9], "150 to 200": [8.8, 0.411, 12.1, 0.38, 3.8], "200 to 250": [8.9, 0.379, 10.8, 0.43, 6.8], "250 to 300": [8.5, 0.366, 9.6, 0.44, 9.6], "300 to 350": [8.1, 0.337, 7.9, 0.43, 11.3], "350 to 400": [7.9, 0.324, 7.0, 0.42, 11.5], "400 to 450": [7.3, 0.305, 5.6, 0.39, 9.4], "450 to 500": [6.8, 0.285, 4.6, 0.35, 10.9], "500 to 550": [5.7, 0.289, 3.5, 0.31, 8.3], "550 to 600": [4.9, 0.291, 2.8, 0.29, 7.7], "600 to 650": [4.2, 0.31, 2.3, 0.28, 6.2], "650 to 700": [3.0, 0.301, 1.4, 0.26, 3.3], "700 to 750": [3.0, 0.316, 1.3, 0.28, 2.4], "750 to 800": [2.7, 0.304, 1.0, 0.25, 2.2], "800 to 850": [2.1, 0.281, 0.7, 0.17, 1.8], "850 to 900": [1.7, 0.174, 0.3, 0.11, 1.4], "900 to 950": [0.7, 0.089, 0.1, 0.05, 0.6]}}, "dielectric_response": {"method": "Perturbation theory in r²SCAN+rVV10 by our DFT code, on a shifted 2×2×2 mesh, with the ions' part from the harmonic modes at Γ. One soft mode can dominate that part in a cell, so these are medians over every cell.", "known_error": "These weren't themselves checked against measurements. In 356 oxide cells both constants were a median 2% above those of a method in VASP, whose static constant erred by about 25% against measured oxides. That one was 1.6 to 1.8 times too high for five of nine films with much La or Zr, and only 0.4 to 0.6 of the four highest measured constants, those of Nb₂O₅, SrTa₂O₆, LaLuO₃ and a bismuth borate.", "electronic_dielectric_constant": 4.81, "static_dielectric_constant": 24.3, "mean_born_charges_e": {"Lu": 4.14, "O": -2.58, "Ta": 6.12, "Ti": 4.94, "Zr": 5.43}}, "run_times": ["r²SCAN+rVV10 relaxation, perturbation theory with a field and Allen–Feldman sums in our DFT code, 6 runs (99 to 104 atoms): 542 to 806 s each on 16 vCPUs (AMD EPYC)."]}